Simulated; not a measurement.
{"formula": "Cu4Se5S", "space_group": "Pmmn", "property": "band gap", "method": {"name": "HSE06, without phonons or spin–orbit coupling", "program": "dft", "known_error": "In our tests HSE06 closed several narrow gaps, of up to 0.3 eV, and an optical one of 0.75 eV. A zero can also be false where the real crystal has a lower symmetry."}, "notes": ["The calculation keeps the crystal's symmetry, so it could miss a gap that needs orbitals or charges to order, or atoms to pair."], "values": {"band_gap_eV": 0.0}, "structure": {"origin_choice": 2, "cell": {"a": 7.567, "b": 8.054, "c": 6.335}, "sites": [["Cu", "4e", 0.25, 0.508, 0.0043], ["Cu", "4f", 0.5123, 0.25, 0.5827], ["Se", "2a", 0.25, 0.25, 0.7881], ["Se", "8g", 0.0013, 0.6034, 0.7601], ["S", "2b", 0.25, 0.75, 0.21]], "relaxed_in": "r²SCAN", "starting_structure": "a calculated one from the Alexandria database"}, "ground_state": {"method": "r²SCAN", "program": "dft", "energy_above_hull_meV_per_atom": 71, "band_gap_eV": 0.0, "magnetic_order": "none"}, "run_times": {"this_property": ["HSE06 single point with band energies (20 atoms, 54 k-points, bands at 15 k-points): 86 s on 32 vCPUs (AMD EPYC).", "HSE06 single point (20 atoms, 54 k-points): 6.0 min on 16 vCPUs (AMD EPYC).", "Together these used 2.4 vCPU-hours."]}}